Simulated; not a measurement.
{"formula": "V2Ir3Al", "space_group": "P4/mmm", "property": "electric field gradients and quadrupole couplings", "method": {"name": "r²SCAN", "program": "dft", "known_error": "These runs use the DFT code's usual PAW data, as the ground state did."}, "notes": ["The gradients are for atoms at rest. Vzz is the tensor's principal value of largest size. A coupling is the size of eQVzz/h, for the isotope's tabulated quadrupole moment Q (Stone, IAEA, INDC(NDS)-0833, 2021). A site's number counts its element's sites in the structure's order.", "Spin–orbit coupling is left out, which can move the gradients at and beside Ir. In our tests it moved some heavy elements' by next to nothing, and Bi's in Bi₂Se₃ by over half.", "The remaining notes are on the crystal's structure and ground state.", "r²SCAN can give a metal moments that are too large, or that the real one lacks, and can choose the wrong order."], "caution": "Some of these results are doubtful; see the notes after them.", "values": {"sites": {"V": {"Vzz_1e21_V_per_m2": 0.82, "asymmetry": 0.41, "isotope": "51V", "quadrupole_coupling_size_MHz": 1.03, "highest_NQR_line_MHz": 0.216}, "Ir1": {"Vzz_1e21_V_per_m2": 8.69, "asymmetry": 0.07, "Vzz_axis": "along c", "isotope": "191Ir", "quadrupole_coupling_size_MHz": 171, "highest_NQR_line_MHz": 85.8}, "Ir2": {"Vzz_1e21_V_per_m2": 18.8, "asymmetry": 0.03, "Vzz_axis": "along c", "isotope": "191Ir", "quadrupole_coupling_size_MHz": 370, "highest_NQR_line_MHz": 185}, "Al": {"Vzz_1e21_V_per_m2": -0.43, "asymmetry": 0.06, "isotope": "27Al", "quadrupole_coupling_size_MHz": 1.52, "highest_NQR_line_MHz": 0.457}}}, "structure": {"cell": {"a": 2.812, "c": 10.373}, "sites": [["V", "2g", 0, 0, 0.1723], ["Ir", "1c", 0.5, 0.5, 0], ["Ir", "2h", 0.5, 0.5, 0.3395], ["Al", "1b", 0, 0, 0.5]], "relaxed_in": "r²SCAN", "starting_structure": "a calculated one from the Alexandria database"}, "ground_state": {"method": "r²SCAN", "program": "dft", "energy_above_hull_meV_per_atom": 27, "magnetic_order": "antiferromagnetic"}, "notes_on_the_results": {"notes": ["By Löwdin's projections in the DFT code, Ir1's d orbitals hold 7.96 electrons, and dxy + dx²−y² − (dxz + dyz)/2 − dz² is −0.09, with z along the axis of Vzz; Ir2's d orbitals hold 8.07 electrons, and dxy + dx²−y² − (dxz + dyz)/2 − dz² is −0.07, with z along the axis of Vzz. These counts move charge from anions to cations, so they compare only between sites with like neighbours, and to about 0.03 electron. A positive imbalance makes Vzz more positive, but uneven p orbitals, which aren't counted, often outweigh it.", "The gradient at Ir1 and Ir2 is less sure than the known error says.", "At V and Al, a coarser mesh of k-points may change the gradient by up to a quarter, or by 0.04 × 10²¹ V/m² where it is small.", "The gradients are those of the magnetic state, whose order, uneven filling of the orbitals or slight distortion can give a site a gradient or an asymmetry that the structure's symmetry forbids. Where it makes a site's atoms differ, the largest is given. Vzz runs from +7.04 to +8.69 at Ir1 and from +16.7 to +18.8 at Ir2. An NQR line leaves out the hyperfine field of that order, which would split it.", "The remaining notes are on the crystal's structure and ground state.", "In its magnetic order, a distortion shifts atoms by up to 0.02 Å, which is averaged out in the structure that is given."]}, "run_times": {"this_property": ["r²SCAN single point with electric field gradients (24 atoms, 650 k-points, spin-polarised): 3.7 min on 16 vCPUs (Intel Xeon).", "r²SCAN single point with electric field gradients on a coarser k-mesh as a check (24 atoms, 288 k-points, spin-polarised): 84 s on 16 vCPUs (Intel Xeon).", "r²SCAN single point (24 atoms, 512 k-points, spin-polarised): 2.5 min on 16 vCPUs (AMD EPYC).", "Together these used 2.0 vCPU-hours."]}}